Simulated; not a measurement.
{"formula": "La3CoNi", "space_group": "C2/m", "property": "magnetic moments under pressure", "method": {"name": "r²SCAN, from cells of slightly less and more volume with the shape and atoms relaxed, at 0 K", "program": "dft", "known_error": "In our tests of r²SCAN on three strongly magnetic metals, the net moment's fall with pressure was within 12% of the measured one in two of them, but three times too small in YFe₂, and in 29 crystals whose d ln m/d ln V was 1 or more, another meta-GGA found no magnetic order in half, and typically differed by a factor of two in the rest."}, "notes": ["The remaining notes are on the crystal's structure and ground state.", "r²SCAN puts the magnetic metals Cr, Fe and Co too low in energy beside many of their compounds, so one that has been made can seem unstable, most of all where that element is among its competing phases."], "caution": "Some of these results are doubtful; see the notes after them.", "structure": {"cell": {"a": 14.025, "b": 3.802, "c": 10.411, "beta": 112.7}, "sites": [["La", "4i", 0.1172, 0, 0.1811], ["La", "4i", 0.3608, 0, 0.1438], ["La", "4i", 0.3697, 0, 0.4967], ["Co", "4i", 0.2464, 0, 0.7169], ["Ni", "4i", 0.0349, 0, 0.6454]], "relaxed_in": "r²SCAN", "starting_structure": "a guess, made by putting other elements into another crystal's structure, and relaxing or resizing it with learned potentials"}, "values": {"log_moment_slope_with_log_volume": null, "hydrostatic_bulk_modulus_GPa": 31.9}, "ground_state": {"method": "r²SCAN", "program": "dft", "energy_above_hull_meV_per_atom": 71, "magnetic_order": "ferromagnetic", "kind_of_order_is_decided_in_this_method": false}, "notes_on_the_results": {"notes": ["With 2% less and more volume (steps of 0.02 in ln V), and the shape and atoms relaxed, in the same magnetic order, the pressure changes by +0.71 and −0.57 GPa, which is a bulk modulus of 31.9 GPa. Each 1% of volume changes a by 0.30%, b by 0.18% and c by 0.66%, and the angles too.", "The integral of the spin density's size, which is 0.18 μB per atom, changes by −0.80% when squeezed and by −8.57% when stretched. Those make no single slope, as where the spin state changes. The squeezed side alone gives a d ln m/d ln V of 0.40 and the stretched side −4.28, and neither counts as a result.", "Its elastic constants didn't settle whether the structure is mechanically stable, and these results are for it with its symmetry kept.", "The remaining notes are on the crystal's structure and ground state.", "The magnetic order is undecided, since the lowest states are too close to rank with confidence. DFT often gives a metal weak moments that the real one lacks, so this one's may not be real."]}, "run_times": {"this_property": ["r²SCAN relaxation in a fixed cell, 9 runs (10 atoms, 400 k-points, spin-polarised): from 2.0 min (5 steps) to 4.3 min (7 steps) on 16 vCPUs (AMD EPYC), summing to 25 min."]}}